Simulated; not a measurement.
{"formula": "Ba6Pt2NBr3", "space_group": "C2/m", "property": "electric field gradients and quadrupole couplings", "method": {"name": "r²SCAN+rVV10", "program": "dft", "known_error": "In our tests on 74 crystals, 83 quadrupole couplings of various elements lay typically 10% from the measured ones, and within 25% four times in five, though small ones can be far off."}, "notes": ["The gradients are for atoms at rest. Vzz is the tensor's principal value of largest size. A coupling is the size of eQVzz/h, for the isotope's tabulated quadrupole moment Q (Stone, IAEA, INDC(NDS)-0833, 2021). A site's number counts its element's sites in the structure's order.", "Spin–orbit coupling is left out, which can move the gradients at and beside Pt. In our tests it moved some heavy elements' by next to nothing, and Bi's in Bi₂Se₃ by over half."], "caution": "Some of these results are doubtful; see the notes after them.", "values": {"sites": {"Ba1": {"Vzz_1e21_V_per_m2": -6.71, "asymmetry": 0.61, "isotope": "137Ba", "quadrupole_coupling_size_MHz": 38.3, "highest_NQR_line_MHz": 20.3}, "Ba2": {"Vzz_1e21_V_per_m2": -7.19, "asymmetry": 0.48, "isotope": "137Ba", "quadrupole_coupling_size_MHz": 41.0, "highest_NQR_line_MHz": 21.3}, "Pt": {"Vzz_1e21_V_per_m2": null}, "N": {"Vzz_1e21_V_per_m2": 0.6, "asymmetry": 0.06, "isotope": "14N", "quadrupole_coupling_size_MHz": 0.295, "highest_NQR_line_MHz": 0.226}, "Br1": {"Vzz_1e21_V_per_m2": 3.21, "asymmetry": 0.85, "Vzz_axis": "at 37° to its shortest bond (to Ba)", "isotope": "79Br", "quadrupole_coupling_size_MHz": 24.0, "highest_NQR_line_MHz": 13.4}, "Br2": {"Vzz_1e21_V_per_m2": -2.14, "asymmetry": 0.96, "Vzz_axis": "at 55° to its shortest bond (to Ba)", "isotope": "79Br", "quadrupole_coupling_size_MHz": 16.0, "highest_NQR_line_MHz": 9.13}}}, "structure": {"cell": {"a": 7.59, "b": 13.147, "c": 8.329, "beta": 107.68}, "sites": [["Ba", "4i", 0.2329, 0, 0.7961], ["Ba", "8j", 0.2189, 0.1509, 0.201], ["Pt", "4g", 0, 0.3342, 0], ["N", "2a", 0, 0, 0], ["Br", "2d", 0, 0.5, 0.5], ["Br", "4h", 0, 0.1731, 0.5]], "relaxed_in": "r²SCAN+rVV10", "starting_structure": "a calculated one from the Alexandria database"}, "ground_state": {"method": "r²SCAN+rVV10", "program": "dft", "energy_above_hull_meV_per_atom": 31, "magnetic_order": "none"}, "notes_on_the_results": {"notes": ["In 10²¹ V/m², Vzz comes out as +3.41 (asymmetry 0.60) at Pt. That isn't given as a value, since it's what is left of large parts that cancel, on which our codes have disagreed.", "By Löwdin's projections, Br1's p orbital along the axis of Vzz holds 1.77 electrons, and the two across it 1.82 each on average; Br2's p orbital along the axis of Vzz holds 1.82 electrons, and the two across it 1.79 each on average. These counts move charge from anions to cations, so they compare only between sites with like neighbours, and to about 0.03 electron. In our tests an imbalance of under 0.2 electron followed the gradient poorly.", "At Ba1, Ba2 and N, a coarser mesh of k-points may change the gradient by up to a quarter, or by 0.04 × 10²¹ V/m² where it is small.", "Where the asymmetry is near 1, Vzz's sign and axis say little."]}, "run_times": {"this_property": ["r²SCAN+rVV10 single point with electric field gradients, 2 runs (12 atoms): 18 s (240 k-points) and 34 s (567 k-points) on 16 vCPUs (Intel Xeon).", "r²SCAN+rVV10 single point (12 atoms, 240 k-points): 33 s on 16 vCPUs (Intel Xeon).", "Together these used 23 vCPU-minutes."]}}